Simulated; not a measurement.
{"formula": "La2MgRuO6", "space_group": "R-3", "property": "band gap", "method": {"name": "HSE06, without phonons or spin–orbit coupling", "program": "dft", "known_error": "In our one test on a magnet of a 4d or 5d metal HSE06's gap was about 2 eV wider than the measured one, and in 44 magnetic insulators of 3d metals it missed by 0.7 eV on average."}, "notes": ["The least direct gap is taken within one spin.", "HSE06's band edges were sought on its k-mesh, at points where the ground state's bands lie at or near their edges, and where its own levels pointed to a narrower gap. So a place that symmetry doesn't fix is usually taken from those bands, and is only rough.", "Coordinates of k are in the reciprocal axes of the conventional cell.", "The remaining notes are on the crystal's structure and ground state.", "r²SCAN can choose the wrong magnetic order, or give one to a crystal that really has none."], "caution": "Some of these results are doubtful; see the notes after them.", "values": {"band_gap_eV": 1.9, "gap_type": "indirect", "valence_top_at": "near k = (0.25, 0.5, 0.5)", "conduction_bottom_at": "zone-boundary point k = (0.5, 0, 0.5)", "least_direct_gap_eV": 2.09, "least_direct_gap_at": "near k = (0.32, 0.07, 1.09)"}, "structure": {"cell": {"a": 5.667, "c": 13.215}, "sites": [["La", "6c", 0, 0, 0.2521], ["Mg", "3a", 0, 0, 0], ["Ru", "3b", 0, 0, 0.5], ["O", "18f", 0.0034, 0.4265, 0.2484]], "relaxed_in": "r²SCAN", "starting_structure": "a calculated one, made by putting other elements into a structure from the Materials Project or the Crystallography Open Database and relaxing it with the learned potential PET-OMat"}, "ground_state": {"method": "r²SCAN", "program": "dft", "energy_above_hull_meV_per_atom": 7, "band_gap_eV": 0.43, "magnetic_order": "ferromagnetic"}, "notes_on_the_results": {"notes": ["Both edges belong to the minority spin.", "HSE06 can hold up moments and open a false gap in a compound of a 4d or 5d metal that is really a metal, as many ruthenates and molybdates are.", "The remaining notes are on the crystal's structure and ground state.", "The crystal lies 7 meV per atom above another structure of this formula, one from our own calculations in space group P2_1/c.", "The ground state leaves out spin–orbit coupling, which is strong on Ru, and can change or remove the moments, and with them the order and any gap."]}, "run_times": {"this_property": ["HSE06 single point with band energies (10 atoms, 4×4×4 k-mesh, bands at 2 k-points, spin-polarised): 29 s on 16 vCPUs (AMD EPYC)."]}}